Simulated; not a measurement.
{"film": "amorphous Ga₂O₃", "guest": "Rh", "charge": "0", "method": "Plane-wave PAW DFT in our DFT code, at Γ, in fixed periodic cells with one added atom of the guest. Many starts were proposed by a learned potential, and r²SCAN found every structure here, with a cutoff of 330 eV, coarse grids and a held total spin. Energies are single points at those structures, with a free spin and the program's search for lower electronic states, in r²SCAN, r²SCAN+rVV10 and PBEsol at 570 eV, and in HSE06 and DD-PBE0 at 510 eV. (The cutoffs are smooth, and the program's warnings quote their upper ends, 10% higher.) Another method may prefer another site, spin or path than r²SCAN's. DD-PBE0 is PBE0 with 1/ε∞ of exact exchange, here 0.29. A full shell with a wide gap was tested for a magnetic state only in r²SCAN. There is no spin–orbit coupling, and no thermal or zero-point term. A cell's highest filled and lowest empty Kohn–Sham levels are given where they lie at the guest, shifted for its images, which can put them outside the gap.", "cells": "The film is modelled by 6 periodic cells, with no surface, which were chosen from 8 for a low energy and a wide gap. First the learned potential PET-MAD-S 1.6 quenched them from the melt at a median rate of about 50 K/ps, with springs to keep hot anions from pairing. r²SCAN, in an earlier build of our DFT code, then aged each by keeping whichever of over 100 local disturbances lowered it, and r²SCAN+rVV10 relaxed it to zero stress. This record uses 2 of them.", "check_against_measurements": "This film and charge haven't been checked. In the method's main check, which it missed, singly charged ions' barriers in SiO₂ and As₂Se₃ were about a quarter too low. Six looser comparisons were from 56% too low to 31% too high, and four disputed or doubtful measurements were missed by factors of 2 to 9.", "known_errors": "Cells' barriers scatter by a median 21% of their mean. A missed chain leaves a barrier too high, and a missed site too low. Searched twice as hard from another seed, 11 barriers under 2.8 eV moved by a mean of 7% (37% at worst). Higher ones are usually too high: 11 moved by a mean of 12% (39% at worst), mostly downwards. The RPA, at r²SCAN's structures, differed from 113 full shells' barriers by a mean of 4%, and VASP's r²SCAN from 14 barriers by 1%. In cells four times as large, 9 barriers at charge +1 moved by a mean of 1.4%, and 3 other saddles weren't found again. Real films have rarer and deeper traps, and other defects, than a few small cells do.", "film_alone": {"atoms_in_a_cell": {"Ga": 42, "O": 63}, "density_g_per_cm3": 5.33, "r²SCAN_permittivity_at_Γ_as_a_median_of_three_cells": {"static": 11.27, "optical": 3.47}, "gap_at_Γ_eV": {"r²SCAN": 2.6, "r²SCAN+rVV10": 2.55, "PBEsol": 1.95, "HSE06": 3.78, "DD-PBE0": 4.93}}, "definitions": "A cell's barrier is the highest top on the lowest chain of hops found that takes the guest from its lowest site to a site at least 10 Å away, and counts from the lowest site. The search, in r²SCAN, pulled the guest from the low sites in many directions, ran elastic bands between some of them, converged the saddles that mattered, and relaxed to both sides of each. The other methods were run only at the first site and r²SCAN's one or two highest tops, so they can miss their own highest. It's that atom's own barrier, with no field and no other defect. The charge is the whole cell's, and the barrier has no correction for its images. The film's strain energy is that of its atoms as they stand, with the guest taken away, over the untouched film. Its lasting change compares the last site with the first, each emptied and relaxed. Two of the film's atoms count as bonded up to 0.33 Å over their covalent radii's sum, unless both are Si, Ge, B or P and they share two or more N, O or C neighbours. A bond is listed as broken or made only if their distance also changes by over 0.5 Å, and a metal's contacts with metals, Si or Ge aren't listed.", "this_charge's_mean_energy_over_the_stablest_at_mid-gap_eV": {"r²SCAN": 1.55, "HSE06": 2.32}, "methods_spread_percent_of_r²SCAN's": 4, "methods_agree_on_the_cells'_order": false, "by_cell": {"cell 1": {"search": "17 paths that a learned potential proposed, 257 pulls and 6 bands met 147 sites and 57 converged saddles, in 10,204 force calls, of which the last 3,974 gained little or nothing.", "r²SCAN": {"lowest_site": {"film's_bonds_changed": {"broken": {"Ga–O": 3}, "made": {"Ga–O": 2}}, "neighbours_Å": "O 2.00, O 2.08, Ga 2.41", "guest's_Bader_charge_e": 0.49, "cell's_moment_μB": 1.0, "guest's_Hirshfeld_moment_μB": 0.88, "highest_filled_level": {"over_the_film's_valence_edge_eV": 2.19, "share_on_the_guest": 0.71}, "film's_strain_energy_eV": 3.12, "atoms_within_3.6_Å_of_the_guest_xyz": "O -1.59 0.24 -1.18; O 1.50 0.08 1.43; Ga 1.00 -0.92 -1.99; O -0.16 2.51 -0.96; O -1.09 0.87 2.48; O -0.64 -2.09 2.06; Ga 0.79 1.39 2.56; Ga -1.16 1.63 -2.37; Ga 1.18 -1.47 2.49; O 0.63 1.08 -2.96; Ga -2.53 -0.83 -2.29; O -1.54 -3.16 -0.29; Ga 1.47 2.57 -2.00; O 2.93 -1.32 -1.58"}, "highest_top": {"distance_from_the_lowest_site_Å": 4.3, "film's_bonds_changed_since_then": {"broken": {"Ga–O": 3}, "made": {"Ga–O": 4}}, "neighbours_Å": "O 2.07, O 2.07, Ga 2.32, Ga 2.38, O 2.45, Ga 2.48, O 2.64", "guest's_Bader_charge_e": 0.2, "cell's_moment_μB": 1.0, "guest's_Hirshfeld_moment_μB": 0.78, "highest_filled_level": {"over_the_film's_valence_edge_eV": 1.41, "share_on_the_guest": 0.73}, "film's_strain_energy_eV": 2.05, "atoms_within_3.6_Å_of_the_guest_xyz": "O 0.26 -0.16 2.04; O -1.79 -0.26 -1.00; Ga 0.14 -2.17 0.79; Ga -2.22 -0.11 0.87; O 2.32 0.75 0.28; Ga 1.72 0.93 -1.53; O 0.22 1.87 -1.85; Ga 1.56 1.27 1.97; O -1.76 -1.86 1.36; Ga -1.69 1.61 -1.75; O 2.18 -0.93 -1.75; O -2.00 2.20 0.09; O 0.45 2.69 1.56; O 2.19 -2.10 0.87; Ga 3.27 -0.87 0.17; O 0.38 -3.38 -0.61; Ga -2.09 -1.69 -2.25; Ga 1.32 -2.55 -2.11"}, "hops": [{"top_eV": 2.16, "neighbours_at_the_top_Å": "O 2.06, O 2.09, O 2.26, Ga 2.28, O 2.58, Ga 2.65", "next_site_eV": 1.93, "guest_moves_Å": 3.3, "film's_largest_move_Å": 1.1, "lesser_sites_passed": 3}, {"top_eV": 2.47, "neighbours_at_the_top_Å": "O 2.07, O 2.07, Ga 2.32, Ga 2.38, O 2.45, Ga 2.48, O 2.64", "next_site_eV": 1.57, "neighbours_there_Å": "O 2.05, O 2.10, O 2.24, Ga 2.35, Ga 2.44, Ga 2.55", "guest_moves_Å": 2.7, "film's_largest_move_Å": 0.9, "lesser_sites_passed": 2}, {"top_eV": 2.02, "neighbours_at_the_top_Å": "O 2.05, O 2.14, Ga 2.30, O 2.31, Ga 3.09", "next_site_eV": 0.85, "neighbours_there_Å": "O 2.20, O 2.29, O 2.31, Ga 2.32, O 2.49, Ga 2.71", "guest_moves_Å": 2.8, "film's_largest_move_Å": 1.1, "lesser_sites_passed": 2}, {"top_eV": 1.09, "neighbours_at_the_top_Å": "O 2.15, Ga 2.32, O 2.48, O 2.53, O 2.55, Ga 2.71", "next_site_eV": 0.35, "guest_moves_Å": 1.3, "film's_largest_move_Å": 0.6}, {"top_eV": 1.22, "neighbours_at_the_top_Å": "O 2.12, O 2.20, Ga 2.74", "next_site_eV": 0.58, "neighbours_there_Å": "O 2.11, O 2.14, Ga 2.43, O 2.48", "guest_moves_Å": 0.3, "film's_largest_move_Å": 1.3, "lesser_sites_passed": 2}, {"top_eV": 0.84, "neighbours_at_the_top_Å": "O 2.00, O 2.19, Ga 2.34, O 2.51", "next_site_eV": 0.69, "neighbours_there_Å": "O 1.95, O 2.05, Ga 2.32", "guest_moves_Å": 1.4, "film's_largest_move_Å": 0.3}], "film's_bonds_changed_at_the_end": {"broken": {"Ga–O": 1}, "made": {"Ga–O": 1}}, "lasting_change_in_the_film_eV": 0.0}}, "cell 2": {"search": "18 paths that a learned potential proposed, 2026 pulls and 45 bands met 774 sites and 177 converged saddles, in 61,021 force calls, of which the last 8,691 gained little or nothing. It had gone on from a lower site that was found after it first ended.", "r²SCAN": {"lowest_site": {"film's_bonds_changed": {"broken": {"Ga–O": 16}, "made": {"Ga–O": 13}}, "neighbours_Å": "O 1.99, O 2.14, O 2.14, O 2.17, O 2.24, Ga 2.35", "guest's_Bader_charge_e": 0.74, "cell's_moment_μB": 1.0, "guest's_Hirshfeld_moment_μB": 0.09, "film's_strain_energy_eV": 3.56, "atoms_within_3.6_Å_of_the_guest_xyz": "O -0.74 -0.22 -1.84; O 1.22 -1.76 0.07; O -1.09 1.83 -0.25; O 0.40 -0.17 2.13; O -1.81 -1.27 0.37; Ga 1.40 1.69 -0.83; Ga 2.77 -0.64 -0.41; Ga -2.23 1.03 -1.63; Ga 1.41 -1.74 2.06; Ga 1.76 1.23 2.25; O 1.88 2.48 0.88; Ga -2.38 -1.92 -1.26; O 2.88 -0.38 1.59; Ga 0.04 -0.14 -3.51; Ga -2.85 -1.03 1.82"}, "highest_top": {"distance_from_the_lowest_site_Å": 4.2, "film's_bonds_changed_since_then": {"broken": {"Ga–O": 8}, "made": {"Ga–O": 8}}, "neighbours_Å": "O 2.06, O 2.20, O 2.29, Ga 2.46, O 2.64, Ga 2.66, O 2.67, Ga 2.75", "guest's_Bader_charge_e": 0.38, "cell's_moment_μB": 1.0, "guest's_Hirshfeld_moment_μB": 0.85, "highest_filled_level": {"over_the_film's_valence_edge_eV": 1.75, "share_on_the_guest": 0.49}, "film's_strain_energy_eV": 3.62, "atoms_within_3.6_Å_of_the_guest_xyz": "O 1.57 -1.32 -0.12; O -1.79 0.92 0.89; O -1.72 -1.37 -0.65; Ga 1.90 -0.18 -1.55; O -0.47 -1.25 2.27; Ga -0.79 0.50 2.49; O 0.80 1.43 2.10; Ga 0.22 2.56 -0.99; Ga -3.01 -0.40 0.24; Ga 0.88 -2.97 -0.40; O -0.51 3.36 0.54; O 2.08 2.72 -0.81; O -1.23 2.52 -2.17"}, "hops": [{"top_eV": 1.85, "top_is": "the highest point of a pull or a band, as no saddle converged", "neighbours_at_the_top_Å": "O 2.06, O 2.17, O 2.26, Ga 2.52, Ga 2.58, Ga 2.60, O 2.61, Ga 3.24", "next_site_eV": 0.97, "guest_moves_Å": 2.7, "film's_largest_move_Å": 1.6, "lesser_sites_passed": 2}, {"neighbours_at_the_top_Å": "O 2.06, O 2.20, O 2.29, Ga 2.46, O 2.64, Ga 2.66, O 2.67, Ga 2.75", "next_site_eV": 0.54, "neighbours_there_Å": "O 2.09, O 2.10, O 2.12, Ga 2.31, Ga 2.53", "guest_moves_Å": 4.1, "film's_largest_move_Å": 1.2, "lesser_sites_passed": 10}, {"top_eV": 2.05, "next_site_eV": 0.19, "neighbours_there_Å": "O 1.94, O 1.99, O 2.23, Ga 2.41, Ga 2.43", "guest_moves_Å": 3.0, "film's_largest_move_Å": 1.4, "lesser_sites_passed": 3}, {"top_eV": 1.91, "top_is": "the highest point of a pull or a band, as no saddle converged", "neighbours_at_the_top_Å": "O 2.15, O 2.20, O 2.38, Ga 2.50, Ga 2.52, Ga 2.59, Ga 2.59, Ga 2.62, O 2.67", "next_site_eV": 1.0, "neighbours_there_Å": "O 2.08, O 2.13, O 2.20, Ga 2.43, Ga 2.57", "guest_moves_Å": 4.0, "film's_largest_move_Å": 1.2, "lesser_sites_passed": 3}, {"top_eV": 2.14, "top_is": "the highest point of a pull or a band, as no saddle converged", "neighbours_at_the_top_Å": "O 2.01, O 2.17, O 2.18, O 2.22, Ga 2.43, Ga 2.61", "next_site_eV": 0.9, "neighbours_there_Å": "O 2.02, O 2.03, O 2.30, Ga 2.50", "guest_moves_Å": 1.4, "film's_largest_move_Å": 0.9, "lesser_sites_passed": 3}, {"top_eV": 1.86, "neighbours_at_the_top_Å": "O 2.01, O 2.21, O 2.25, Ga 2.27", "next_site_eV": 0.51, "neighbours_there_Å": "O 1.99, O 2.03, O 2.13, O 2.23, Ga 2.31, O 2.67", "guest_moves_Å": 4.5, "film's_largest_move_Å": 1.6, "lesser_sites_passed": 2}], "film's_bonds_changed_at_the_end": {"broken": {"Ga–O": 11}, "made": {"Ga–O": 10}}, "lasting_change_in_the_film_eV": -0.62}}}, "doubts": ["Some of these results are doubtful; see the notes after them."], "notes_on_the_results": {"doubts": ["At the lowest site in cell 2, in r²SCAN, r²SCAN+rVV10, PBEsol, HSE06 and DD-PBE0, an electron lies in the film, away from the guest.", "At the lowest site in cell 2, the program questions the state or energy in HSE06 and DD-PBE0 (gap_may_close).", "In cell 2 the guest leaves the film damaged, so a lower way probably exists, which may be a collective one.", "In the single step over the highest top in cell 2, one of the film's atoms moves 1.2 Å, and the guest only 0.2 Å. That may be what frees the guest, or a lower chain may avoid it."]}, "run_times": ["further relaxations at one charge, in r²SCAN at the searches' cutoff, in our DFT code, 2 runs (106 atoms): 137 to 147 s each on one H100.", "a stretch of the search for hops, in r²SCAN at the searches' cutoff, in our DFT code, 10 runs (106 atoms): 769 to 4,223 s each on one H100.", "searches for saddles and their ends with a learned potential, and not DFT, 6 runs (106 atoms): 499 to 618 s each on one shared H100.", "saddles from proposed paths, in r²SCAN at the searches' cutoff, in our DFT code, 3 runs (106 atoms): 255 to 642 s each on one H100.", "single points in r²SCAN, with the search for lower states, in our DFT code, 9 runs (105 to 106 atoms): 73 to 562 s each on 8 vCPUs (AMD EPYC, AMD EPYC 9755).", "single points in r²SCAN, then r²SCAN+rVV10, then PBEsol, with the search for lower states, in our DFT code, 5 runs (106 atoms): 129 to 185 s each on 8 vCPUs (AMD EPYC, AMD EPYC 9755).", "single points in HSE06, then DD-PBE0, with the search for lower states, in our DFT code, 5 runs (106 atoms): 26 to 33 s each on one H100.", "relaxations of the film with the guest taken out, in r²SCAN at the searches' cutoff, in our DFT code, 3 runs (105 atoms): 78 to 217 s each on 4 vCPUs (AMD EPYC, AMD EPYC 9755).", "bands that could complete a lower chain, in r²SCAN at the searches' cutoff, in our DFT code, 3 runs (106 atoms): 36 to 88 s each on one H100."]}